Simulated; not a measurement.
{"formula": "Ti2IrIn", "space_group": "P4/mmm", "property": "a calculation that gave no result", "of": {"calculation": "magnetocrystalline anisotropy", "settings": {"functional": "r2SCAN", "self-consistent": false}}, "method": {"name": "magnetocrystalline anisotropy, for the crystal as relaxed in r²SCAN", "program": "dft"}, "notes": ["The remaining notes are on the crystal's structure and ground state.", "r²SCAN can give a metal moments that are too large, or that the real one lacks, and can choose the wrong order."], "structure": {"cell": {"a": 2.916, "c": 8.041}, "sites": [["Ti", "2g", 0, 0, 0.2143], ["Ir", "1c", 0.5, 0.5, 0], ["In", "1d", 0.5, 0.5, 0.5]], "relaxed_in": "r²SCAN", "starting_structure": "a calculated one from the Alexandria database"}, "ground_state": {"method": "r²SCAN", "program": "dft", "energy_above_hull_meV_per_atom": 25, "magnetic_order": "antiferromagnetic"}, "notes_on_the_results": {"notes": ["The anisotropy is not settled, since the spins' response to spin–orbit coupling could not be solved."]}, "run_times": {"this_calculation": ["r²SCAN single point with force-theorem magnetic anisotropy, stopped by an error (4 atoms, 845 k-points, spin-polarised): 20 s on 16 vCPUs (AMD EPYC)."]}}